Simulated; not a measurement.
{"material": "I4/mmm Y₂BiO₂(001) on Fd-3m YPt₂(100)", "family": "joints between two conductors", "design": {"substrate": "YPt2", "film": "Y2BiO2", "fit": 1}, "method": "One abrupt interface between two stoichiometric slabs in vacuum, at 0 K, with the film strained to the substrate. Indices are on the axes of each space group's standard setting. Each crystal was relaxed beforehand in r²SCAN+rVV10 in VASP. The learned potential PET-MAD ranked its faces and endings, and with D3 chose the arrangement, and but for magnetic metals and some other magnets set the film's thinning and inner displacements and each slab's far face, which DFT holds as they are. r²SCAN+rVV10 in our DFT code (PAW, 480 eV, dipole correction) relaxed up to 6 Å on each side of the interface, and the same atoms of each slab alone, for up to three pairs of endings. The values are those of the pair with the highest work of separation less the cost of its two cuts, which is the potential's less what the bare slabs gain in DFT.", "check_against_measurements": {"summary": "The works were compared with published values for 30 pairs. The 6 pairs of solid elements, whose values rest on estimated surface energies, were 0.27 J/m² off (root mean square), but the 24 of a metal on a carbide, nitride or boride, mostly measured as liquid drops and then raised by 28% (the median by which the solid metals' calculated surface energies exceed their liquids' measured surface tensions), were 1.3 J/m² too high on average, and their differences hardly beat predicting none (1.15 against 1.26 J/m²). The work functions of 41 faces, nearly all of elements, were 0.31 eV off, and 0.11 eV too low on average. Works between other compounds, and the distance, are unchecked. About a fifth of the library was added after this comparison: most of its magnets, ordered alloys and semimetals, every crystal of over 24 atoms, and those with Pr, Nd or a noble gas.", "properties": {"work of separation": {"bar": "missed, with an error in a change of 1.18 J/m², against a bar of 0.45 and 1.44 for predicting no change", "least_change_taken_as_resolved": "1.45 J/m²"}, "contact potential": {"bar": "missed, with an error in a change of 0.41 eV, against a bar of 0.30 and 0.82 for predicting no change", "least_change_taken_as_resolved": "0.45 eV"}}}, "warnings": ["Nothing tests how far the two crystals would react in time, or whether this interface could be grown. Other faces, endings or oxygen contents can give very different values."], "substrate": {"formula": "YPt2", "space_group": "Fd-3m", "lattice_lengths_A": [7.633, 7.633, 7.633], "face": "(100)", "cells_in_the_ending": 1, "outer_planes_before_relaxing": "Pt₂, Y at 1.0 Å, Pt₂ at 1.9 Å, Y at 2.9 Å", "on_the_relaxed_bare_face": "each element's outermost atom lies at a depth of 0.0 Å for Pt and 0.7 Å for Y", "bare_work_function_eV": 4.45}, "film": {"formula": "Y2BiO2", "space_group": "I4/mmm", "lattice_lengths_A": [3.855, 3.855, 13.401], "face": "(001)", "cells_in_the_ending": 1, "outer_planes_before_relaxing": "Y, O₂ at 1.1 Å, Y at 2.2 Å", "on_the_relaxed_bare_face": "each element's outermost atom lies at a depth of 0.0 Å for Y, 1.0 Å for O and 4.3 Å for Bi", "note": "The lattice lengths are the unstrained crystal's, and the bare levels the strained film's.", "bare_work_function_eV": 4.12}, "fit": "2 cells of Y₂BiO₂(001) on 1 of YPt₂(100), with [110] along [011], in 29.1 Å² and 41 atoms; the film is strained by −1.0% and −1.0% in the plane and +0.9% along its normal", "values": {"work_of_separation_J_per_m2": 2.75, "shortest_distance_across_A": 2.96, "contact_potential_eV": -0.33}, "standard_errors": {}, "definitions": {"work_of_separation_J_per_m2": "The energy to part the interface into two relaxed slabs, with the film still strained.", "shortest_distance_across_A": "The shortest distance between an atom of the substrate and one of the film.", "contact_potential_eV": "The film's work function less the substrate's, on the bare faces that join."}, "search": ["the learned potential PET-MAD, with D3's dispersion, relaxed 48 placings of 6 pairs of endings, and has a work of separation of 2.85 J/m² for this one", "YPt₂ ends, before relaxing and in one cell of its face, in Pt₂, Y at 1.0 Å, Pt₂ at 1.9 Å, Y at 2.9 Å", "Y₂BiO₂ ends, before relaxing and in one cell of its face, in Y, O₂ at 1.1 Å, Y at 2.2 Å"], "other_endings": ["in the same DFT with YPt₂ ending in Pt, Y at 1.0 Å, Pt₂ at 1.9 Å, Y at 2.9 Å (the cut goes through a plane of Pt₂, and leaves it partly filled, with Pt), which ranks 0.31 J/m² behind: contact potential +0.18 eV and work of separation 2.38 J/m², with a bare work function of 3.94 eV for YPt₂ and Y–Pt nearest across (its joined cell's furthest atom, of Pt, moved 0.65 Å)", "in the same DFT with YPt₂ ending in Pt, Y at 1.0 Å, Pt₂ at 1.9 Å, Y at 2.9 Å (the cut goes through a plane of Pt₂, and leaves it partly filled, with Pt) and Y₂BiO₂ ending in Bi, Y at 2.2 Å, which ranks 0.54 J/m² behind: contact potential +1.08 eV and work of separation 2.12 J/m², with a bare work function of 3.94 eV for YPt₂, a bare work function of 5.02 eV for Y₂BiO₂ and Bi–Pt nearest across (its joined cell's furthest atom, of Bi, moved 0.64 Å)"], "bonding": "shortest distance across 2.96 Å (Y–Pt, the film's atom first); contacts within 1.17 times their covalent radii and 0.7 Å of both atoms' shortest: Y–Pt 13.7 per nm² at 2.96–3.14 Å", "structure": {"cell_A": [[5.397, 0.0, 0.0], [0.0, 5.397, 0.0], [0.0, 0.0, 40.32]], "symbols": "Y Pt Pt Y Pt Pt Y Pt Pt Y Pt Pt Y Pt Pt Y Pt Pt Y Pt Pt Bi Y O O Y Bi Y O O Y Bi Y O O Y Bi Y O O Y", "substrate_atoms": 21, "positions_from_the_learned_potential_A": [[2.32, 0.01, 7.21], [0.06, 3.98, 8.06], [0.07, 1.44, 8.06], [2.63, 2.71, 9.11], [3.81, 0.01, 9.69], [1.11, 5.4, 10.1], [5.34, 2.7, 10.95], [2.72, 1.36, 11.81], [2.72, 4.07, 11.83], [0.0, 0.0, 12.78], [1.35, 2.7, 13.74], [4.05, 2.7, 13.74], [2.71, 0.05, 14.68], [0.0, 4.21, 15.5], [0.01, 1.53, 15.75], [2.74, 2.74, 16.58], [4.05, 5.39, 17.49], [1.37, 5.38, 17.48], [0.07, 2.7, 18.57], [2.69, 1.39, 19.34], [2.7, 3.98, 19.34], [3.75, 0.0, 33.11], [3.75, 2.7, 30.65], [5.1, 1.35, 29.51], [2.4, 1.35, 29.51], [3.75, 5.39, 28.41], [3.75, 2.7, 26.18], [3.81, 0.0, 23.96], [2.39, 1.33, 22.9], [5.13, 1.34, 22.75], [3.67, 2.7, 21.81], [1.05, 2.7, 33.11], [1.05, 5.39, 30.65], [2.4, 4.05, 29.51], [5.1, 4.05, 29.51], [1.05, 2.7, 28.41], [1.05, 5.4, 26.18], [1.01, 2.7, 23.97], [5.12, 4.06, 22.75], [2.39, 4.07, 22.9], [1.14, 0.0, 21.67]], "relaxed_positions_A": [[2.32, 0.01, 7.21], [0.06, 3.98, 8.06], [0.07, 1.44, 8.06], [2.63, 2.71, 9.11], [3.81, 0.01, 9.69], [1.11, 5.4, 10.1], [5.34, 2.7, 10.95], [2.72, 1.36, 11.81], [2.72, 4.07, 11.83], [0.0, 0.0, 12.78], [1.35, 2.7, 13.74], [4.05, 2.7, 13.74], [2.69, 0.04, 14.67], [-0.02, 4.23, 15.5], [-0.0, 1.52, 15.76], [2.73, 2.74, 16.56], [4.04, 5.39, 17.52], [1.34, 5.37, 17.51], [0.05, 2.73, 18.55], [2.68, 1.42, 19.32], [2.71, 4.02, 19.36], [3.78, -0.0, 33.16], [3.78, 2.69, 30.7], [5.13, 1.34, 29.55], [2.43, 1.34, 29.55], [3.78, 5.39, 28.46], [3.78, 2.69, 26.23], [3.83, -0.0, 23.98], [2.42, 1.32, 22.92], [5.15, 1.33, 22.77], [3.7, 2.7, 21.82], [1.08, 2.7, 33.16], [1.08, 5.39, 30.7], [2.43, 4.04, 29.55], [5.13, 4.04, 29.55], [1.08, 2.69, 28.46], [1.08, 5.39, 26.23], [1.04, 2.69, 23.97], [5.15, 4.06, 22.77], [2.42, 4.06, 22.93], [1.17, -0.01, 21.69]], "largest_force_eV_per_A": 0.017}, "run_times": ["structure search with the learned potential PET-MAD and D3 (41 atoms): 110 s on 16 vCPUs (AMD EPYC).", "r²SCAN+rVV10 relaxation of a slab in our DFT code, 7 runs (20 to 41 atoms): 23 to 142 s each on 16 vCPUs (AMD EPYC).", "r²SCAN+rVV10 single point of a slab in our DFT code, 7 runs (20 to 41 atoms): 14 to 103 s each on 16 vCPUs (AMD EPYC, Intel Xeon)."]}